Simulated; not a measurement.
{"formula": "LiCdF3", "space_group": "P6_322", "property": "spin–orbit splittings at the band edges", "method": {"name": "r²SCAN with spin–orbit coupling", "program": "dft", "known_error": "In our tests on 11 semiconductors with no atom heavier than tellurium, r²SCAN's split-off energies were typically 5% under the measured ones (in Carrier and Wei, arXiv:cond-mat/0403409), while its gaps are usually too narrow, and its spin splittings have had only one test against measurement (Sakano et al., arXiv:1205.3005)."}, "notes": ["The bands, and so the gap, were made self-consistent with spin–orbit coupling, with no atom moved.", "The remaining notes are on the crystal's structure and ground state.", "The gap of a halide in r²SCAN is typically 25 to 35% too narrow, by our tests."], "structure": {"cell": {"a": 5.318, "c": 4.885}, "sites": [["Li", "2b", 0, 0, 0.25], ["Cd", "2c", "1/3", "2/3", 0.25], ["F", "6g", 0.2963, 0, 0]], "relaxed_in": "r²SCAN", "starting_structure": "a calculated one, made by putting other elements into a structure from the Materials Project or the Crystallography Open Database and relaxing it with the learned potential PET-OMat"}, "values": {"r²SCAN_gap_without_the_coupling_eV": 4.58, "r²SCAN_gap_with_the_coupling_eV": 4.57, "valence_top_at": "K", "conduction_bottom_at": "Γ", "valence_spin_splitting_meV": 0, "conduction_spin_splitting_meV": 0, "conduction_spin_splitting_coefficient_α_eV_Å": "under 0.05"}, "ground_state": {"method": "r²SCAN", "program": "dft", "energy_above_hull_meV_per_atom": 42, "magnetic_order": "none"}, "notes_on_the_results": {"notes": ["Without the coupling, neither edge is a threefold level that lies clear of the other bands, so no split-off energy is given.", "Spins at the valence edge: the band's two branches lie within 1 meV of each other. The edge is a valley away from the k-points at which time reversal makes them meet, so it has no linear coefficient. Of such points the band comes nearest to the edge at M, 126 meV lower, near which its branches part by 2αk, with α of 0.06 eV Å along [0 1 0] and under 0.05 across it.", "Spins at the conduction edge: the band's two branches lie within 1 meV of each other. Near Γ they have no splitting that is linear in k, or one with a coefficient under 0.05 eV Å."]}, "run_times": {"this_property": ["r²SCAN+SOC single point with band energies (10 atoms, 5×5×5 k-mesh, with a search for the band edges over many further k-points): 12 s on 16 vCPUs (Intel Xeon)."]}}